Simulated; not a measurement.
{"formula": "La2W3O12", "space_group": "C2/c", "property": "electronic permittivity and Born charges", "method": {"name": "HSE06 perturbation theory, with the ions held, on the structure from r²SCAN", "program": "dft", "known_error": "In our tests of HSE06 on 19 crystals without moments, the electronic permittivity was typically 2% from the measured one, and at worst 35% too low."}, "notes": ["The indices and the reflectance, at normal incidence, hold well below the gap and above the vibrations, and the polarisability is by Clausius and Mossotti's relation. A single permittivity is a mean over directions, and the single index and the reflectance follow from the mean electronic permittivity. The principal indices are listed lowest first, and the birefringence is their spread.", "Tensors have x along a and y in the plane of a and b, and a Born tensor is that of the atom at its site's listed position, with a row for each direction of the field. An element's sites are numbered in the structure's order.", "The structure's stability wasn't tested in HSE06.", "The values leave out spin–orbit coupling.", "The remaining notes are on the crystal's structure and ground state.", "In a wide-gap oxide of Ti, V, Nb, Ta, Mo or W, the gap in r²SCAN is typically 0 to 15% below the measured edge of absorption, by our tests."], "values": {"electronic_permittivity": 3.54, "refractive_index": 1.88, "principal_refractive_indices": [1.862, 1.881, 1.903], "birefringence": 0.041, "reflectance_below_the_gap": 0.094, "electronic_polarisability_Å3_per_formula_unit": 28.3, "electronic_permittivity_tensor": [[3.58, 0, -0.07], [0, 3.54, 0], [-0.07, 0, 3.51]], "born_charges_e": [{"site": "La", "mean": 4.7, "tensor": [[4.74, 0.29, 0.23], [-0.02, 4.54, 0.31], [-0.2, 0.02, 4.81]]}, {"site": "W1", "mean": 4.54, "tensor": [[4.05, 0, -0.56], [0, 4.73, 0], [0.16, 0, 4.84]]}, {"site": "W2", "mean": 5.08, "tensor": [[5.59, -0.08, -0.43], [-0.11, 4.91, 0.35], [-0.22, 0.84, 4.74]]}, {"site": "O1", "mean": -2.11, "tensor": [[-1.23, -0.58, 0.47], [-0.59, -2.09, 0.9], [0.42, 0.87, -3.0]]}, {"site": "O2", "mean": -2.33, "tensor": [[-4.01, 0.7, 0.01], [0.59, -1.81, 0.3], [-0.04, 0.26, -1.16]]}, {"site": "O3", "mean": -2.1, "tensor": [[-3.17, 0.67, -0.18], [0.67, -1.97, -0.65], [0.03, -0.88, -1.17]]}, {"site": "O4", "mean": -1.71, "tensor": [[-1.03, -0.44, 0.39], [-0.62, -2.63, 1.24], [0.4, 1.13, -1.47]]}, {"site": "O5", "mean": -1.73, "tensor": [[-1.93, -1.23, -0.38], [-1.14, -2.02, -0.51], [-0.44, -0.48, -1.23]]}, {"site": "O6", "mean": -2.07, "tensor": [[-0.98, -0.21, 0.17], [-0.11, -1.3, -0.91], [-0.03, -0.75, -3.95]]}]}, "structure": {"cell": {"a": 7.902, "b": 11.844, "c": 11.719, "beta": 109.43}, "sites": [["La", "8f", 0.1815, 0.1264, 0.0959], ["W", "4e", 0, 0.882, 0.25], ["W", "8f", 0.1544, 0.3537, 0.5466], ["O", "8f", 0.0122, 0.0404, 0.8853], ["O", "8f", 0.0683, 0.3, 0.9616], ["O", "8f", 0.1178, 0.2127, 0.4265], ["O", "8f", 0.1374, 0.4613, 0.4415], ["O", "8f", 0.191, 0.2042, 0.7804], ["O", "8f", 0.2191, 0.4223, 0.6901]], "relaxed_in": "r²SCAN", "starting_structure": "a calculated one from the Materials Project"}, "ground_state": {"method": "r²SCAN", "program": "dft", "energy_above_hull_meV_per_atom": 0, "magnetic_order": "none"}, "run_times": {"this_property": ["HSE06 single point (34 atoms, 9 k-points): 85 s on 16 vCPUs (AMD EPYC).", "HSE06 DFPT permittivity and Born charges with their ground state (34 atoms, 9 k-points): 19 min on 16 vCPUs (AMD EPYC).", "Together these used 5.5 vCPU-hours."]}}